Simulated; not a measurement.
{"film": "amorphous In–Ga–Zn oxide (In:Ga:Zn = 2:3:1)", "defect": "an oxygen vacancy", "method": "Plane-wave PAW DFT in VASP 6.6.1, with the potentials In_d, Ga_d_GW, Zn, O and H, at 450 eV, in a periodic amorphous cell of about 72 metal atoms, made self-consistent at the one k-point (¼, ¼, ¼). Each run begins with a rough one in PBEsol, which in a charged cell gives a BRMIX warning, as it starts from neutral atoms. Every run is a single point at a structure that r²SCAN relaxed in our DFT code, in a cell that a learned potential had quenched. A defect's structure is a minimum from a search about one site. It needn't be the lowest there, nor its charge the stable one. The cell has one defect for about 100 O, and a uniform background cancels any charge. Its O are matched to the perfect film's by the least movement, which also names any vacant site, and a distance from the defect is from the nearest of that site and its H. r²SCAN and LAK are meta-GGAs, and HSE06 is a screened hybrid. A shift is a core electron's binding energy, as XPS sees it, less its element's mean in the perfect cell. An initial-state shift has no hole, and is that of the depth of r²SCAN's 1s level, for the metals too. A shift with the hole comes from the cost in total energy of taking an electron from one atom's O 1s, In 3d, Ga 2p or Zn 2p shell and out of the cell, while the valence electrons relax, without spin, and the atoms and the other core electrons are held. That cost less the 1s level's depth is set against its mean over eight O, or two atoms of that metal, drawn at random from the perfect cell, and the difference is added to the initial-state shift. A defect's cell is aligned with the perfect one on the levels of the half of the atoms that lie furthest from the defect. The atoms described are any hydroxyl's O, the nearest metal to any H on metal and, where electrons are trapped, the nearby metal or pair of metals whose spheres gain most s electrons in r²SCAN. Beside an H, those must also match the metals that hold the electrons in our DFT code. If that leaves no O or no metal, the most changed one is added, which is that within 4 Å whose 1s level the defect moves most, up or down. In, Ga and Zn count as bonded to O within 2.65, 2.35 and 2.5 Å, and to H within 2.45, 2.2 and 2.25, and H to O within 1.3.", "film's_making": "The film is modelled by 8 cubic, periodic and stoichiometric cells of 174 atoms, with no surface and no hydrogen of their own. A learned potential cooled each from a melt, at 10 K/ps from 1,900 to 700 K, at no pressure. r²SCAN relaxed the cells to zero pressure, though a cube keeps a shear stress of about 1 GPa, and aged them: it put a vacancy (neutral, and +2) or a proton at each O, or a hydride beside each metal atom, relaxed, undid that and relaxed again, and kept any form that was over 0.04 eV lower with no O–O or metal–metal bond. A wider search can still find lower ones. A sputtered or ALD film isn't made so, and its structure may differ.", "known_errors": "An initial-state shift can have the wrong sign beside a defect: in our first 450 or so defects, r²SCAN's hole added 0.4 to 1.0 eV at a hydroxyl, and took 0.3 to 1.0 eV from a metal with trapped electrons, 0.2 ± 0.1 from a hydride's metal and 0.1 ± 0.2 from an O beside a vacancy. Beside a charged defect that was alone, with no free carriers, the shifts would be roughly 0.2 eV higher for each positive charge and lower for each negative one, which can be 100% of them, and that isn't added. The few drawn atoms leave the zero of the shifts with a hole unsure by about 0.04 eV, or 8% of a shift of 0.5 eV. In five defects' cells, a cutoff of 600 eV or four k-points moved r²SCAN's shifts by at most 0.01 eV, or 2% of their mean size. Between gases, such shifts were within about 5% of those of PySCF with all electrons, though each metal had only two or three gases. No larger cell was tried, and no second code has repeated a film.", "lab_check": "Against hydroxyls' measured O 1s shifts in eight crystalline hydroxides and oxyhydroxides, r²SCAN's were 14% (0.16 eV) off on average, mostly too small, which passes our bar of 25%. LAK's and HSE06's were 12% off. In amorphous InGaZnO₄, ZnGa₂O₄ and ZnAl₂O₄, seven separations of O 1s from a metal's line, less the same in that metal's own oxide, were 92% (0.23 eV) off in r²SCAN, which misses that bar, though the sources themselves scatter by 0.1 to 0.3 eV. The shifts of metal–metal bonds in GaSe and InSe had the right sign and were 33% too small, but are too few for a test. No shift at a vacancy or a hydride was checked.", "series": "XPS shifts: oxygen vacancies in amorphous In–Ga–Zn oxide (In:Ga:Zn = 2:3:1)", "cell": {"name": "cell 8, site 164", "atoms_with_no_defect": "In24 Ga36 Zn12 O102", "side_Å": 12.92, "film's_density_g/cm³": 5.81}, "charge": "0", "metals_about_the_vacant_site_in_the_perfect_film": "In2Ga", "atoms_within_4_Å_of_the_defect_or_described_below,_by_their_numbers_in_this_cell,_xyz_in_Å": "the vacant site: 0.00 0.00 0.00; Ga 40: -0.58 0.99 0.89; O 147: 1.73 -1.58 -0.07; O 138: -2.31 0.42 0.43; In 13: 0.69 -1.13 2.02; O 87: -0.13 2.42 -0.55; In 0: 0.71 -1.40 -1.93; Zn 60: -2.51 -1.31 -0.45; Ga 39: 1.50 2.03 -1.45; O 130: 2.57 1.38 -0.08; O 74: -0.91 -2.45 1.41; O 140: -1.12 -2.43 -1.47; O 101: 1.53 0.63 -2.60; O 115: -0.45 2.10 2.39; Ga 31: 3.26 -0.40 0.13; O 121: 2.75 -0.32 2.00; O 152: -0.43 -0.67 -3.61; Ga 34: -0.89 -3.60 -0.01; O 100: -3.21 -0.71 -2.14", "about_this_form": ["In r²SCAN this form's highest filled level lies 0.3 to 0.7 eV under the conduction edge. "], "atoms": [{"line": "O 1s of atom 74", "is": "the most changed O within 4 Å", "neighbours_(and_how_many_O_each_metal_has)": "Ga at 1.83 Å (4 O), Zn at 1.89 Å (5 O), In at 2.16 Å (5 O)", "from_the_defect_Å": 2.97, "in_the_perfect_film": "Ga at 1.86 Å (4 O), Zn at 1.88 Å (4 O), In at 2.10 Å (6 O)", "moved_from_there_Å": 0.06, "initial-state_shift_in_r²SCAN_eV": -0.5, "of_which_the_change_from_the_perfect_film_eV": -0.31, "shift_with_the_hole_eV": {"r²SCAN": -0.71, "LAK": -0.75, "HSE06": -0.78}}, {"line": "Ga 2p of atom 40", "is": "a metal with a share of the trapped electrons", "neighbours": "O at 1.88, 1.88 and 2.07 Å; nearest metal In at 2.72 Å", "from_the_defect_Å": 1.45, "in_the_perfect_film": "O at 1.81, 1.83, 1.85 and 1.92 Å; nearest metal Ga at 3.14 Å", "moved_from_there_Å": 0.9, "s_electrons_gained_in_r²SCAN": 0.13, "initial-state_shift_in_r²SCAN_eV": -0.01, "of_which_the_change_from_the_perfect_film_eV": 0.09, "shift_with_the_hole_eV": {"r²SCAN": -0.61, "LAK": -0.69, "HSE06": -0.66}}, {"line": "In 3d of atom 13", "is": "a metal with a share of the trapped electrons", "neighbours": "O at 2.16, 2.21, 2.22, 2.30 and 2.38 Å; nearest metal Ga at 2.72 Å", "from_the_defect_Å": 2.41, "in_the_perfect_film": "O at 2.10, 2.16, 2.18, 2.21, 2.25 and 2.30 Å; nearest metal Ga at 3.13 Å", "moved_from_there_Å": 0.28, "s_electrons_gained_in_r²SCAN": 0.09, "initial-state_shift_in_r²SCAN_eV": -0.18, "of_which_the_change_from_the_perfect_film_eV": 0.05, "shift_with_the_hole_eV": {"r²SCAN": -0.72, "LAK": -0.73, "HSE06": -0.83}}], "other_atoms_within_4_Å": {"columns": "the atom (and its neighbours), its distance from the defect in Å, its initial-state shift in r²SCAN, and the change in that from the perfect film, in eV", "rows": ["O 147 (In3Ga) 2.34 -0.11 0.14", "O 138 (Ga2Zn) 2.38 -0.07 -0.02", "O 87 (Ga3) 2.48 0.67 0.12", "In 0 (5 O, was 6 O) 2.49 0.11 0.31", "Zn 60 (4 O) 2.87 -0.44 -0.01", "Ga 39 (4 O) 2.91 0.14 0.02", "O 130 (Ga3) 2.92 0.20 -0.02", "O 140 (In2GaZn) 3.05 0.01 0.12", "O 101 (InGa3) 3.08 0.29 0.09", "O 115 (In2Ga, was InGa2) 3.22 -0.24 -0.23", "Ga 31 (5 O) 3.28 -0.31 -0.03", "O 121 (In2GaZn) 3.42 -0.57 -0.18", "O 152 (InGa2) 3.70 -0.30 0.06", "Ga 34 (4 O) 3.71 -0.60 -0.05", "O 100 (InGaZn) 3.92 -0.81 0.17"]}, "initial-state_shifts_in_r²SCAN_of_the_cell's_101_O": {"mean_change_from_the_perfect_film_of_the_11_within_4_Å_eV": -0.01, "greatest_eV": {"here": 0.85, "at_the_same_sites_in_the_perfect_film": 0.98}, "number_over_+0.8_eV": {"here": 1, "at_the_same_sites_in_the_perfect_film": 3}}, "mean_seconds_for_one_hole_on_16_vCPUs,_with_the_last_two_starting_from_r²SCAN's_orbitals": {"the start in PBEsol": 267, "r²SCAN": 379, "LAK": 466, "HSE06": 2658}, "run_times": ["r²SCAN ground state, with core levels and field gradients, in VASP, 2 runs (173 to 174 atoms): 685 to 689 s each on 16 vCPUs (AMD EPYC, Intel Xeon).", "single points with a core hole in r²SCAN, then LAK, then HSE06, in VASP, 3 runs (173 atoms): 3,276 to 4,040 s each on 16 vCPUs (AMD EPYC, Intel Xeon).", "LAK ground state, with core levels and field gradients, in VASP (173 atoms): 786 s on 16 vCPUs (AMD EPYC).", "HSE06 ground state, with core levels and field gradients, in VASP (173 atoms): 3,303 s on 16 vCPUs (Intel Xeon)."]}